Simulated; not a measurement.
{"material": "amorphous C₇₃H₁₄Si₁₃ at 2.051 g/cm³", "nominal_atomic_percent": {"C": 73.0, "H": 14.0, "Si": 13.0}, "how_its_cells_were_made": "Learned potentials (NEPs) cooled 6 melts of about 114 atoms (starting temperature 4000 K) at 35 to 140 K/ps, at the stated density. Of several coolings of each, the amorphous one of lowest energy was annealed by the learned potential PET-MAD. The amorphous ones were 5 from NEP89. VASP, in r²SCAN+rVV10 without spin, then relaxed each glass's atoms at 0 K. Springs hindered gas molecules from forming while it was hot. The density is an input. So fast a quench leaves far more dangling bonds than a real film has, and the composition may really crystallise or unmix.", "remarks": ["Some of these results are doubtful; see the notes after them."], "cell": "Number 2 of 5. One cell's values scatter about the glass's.", "atoms_in_the_cell": {"C": 83, "H": 16, "Si": 15}, "structure": {"method": "A learned potential's quench, last relaxed in r²SCAN+rVV10 by our DFT code.", "cubic_cell_side_angstrom": 10.511, "positions_angstrom": {"C": [[9.4, 0.0, 4.93], [8.67, 4.88, 8.02], [7.21, 0.74, 8.92], [8.75, 7.18, 1.84], [0.35, 2.57, 9.87], [5.24, 4.32, 9.12], [2.26, 9.1, 6.95], [5.6, 4.28, 10.48], [7.56, 8.47, 8.09], [3.7, 8.06, 3.78], [1.15, 7.16, 0.2], [1.77, 2.67, 5.77], [9.32, 2.01, 6.51], [6.39, 9.24, 7.73], [9.86, 4.01, 8.19], [9.81, 0.71, 6.11], [0.88, 2.66, 1.87], [3.11, 0.08, 3.93], [0.12, 6.39, 9.97], [4.06, 7.02, 2.84], [0.35, 0.11, 6.88], [7.15, 1.28, 3.36], [5.13, 4.85, 2.3], [1.02, 5.76, 4.2], [1.94, 0.96, 0.55], [10.37, 3.91, 9.63], [2.61, 0.63, 9.87], [5.04, 5.17, 0.92], [2.99, 9.5, 1.87], [2.36, 4.77, 8.15], [7.11, 1.62, 2.04], [3.5, 8.78, 6.2], [6.4, 3.25, 0.41], [0.76, 0.69, 8.12], [0.18, 1.87, 8.61], [5.76, 3.25, 4.08], [6.45, 0.18, 7.79], [3.05, 8.36, 1.07], [1.41, 5.67, 5.73], [3.99, 7.69, 8.86], [6.47, 2.88, 1.72], [0.09, 3.79, 2.12], [8.8, 9.08, 8.45], [1.39, 2.86, 4.31], [5.57, 3.26, 8.1], [3.68, 5.28, 7.47], [4.33, 5.21, 4.55], [10.01, 4.85, 1.4], [4.98, 4.02, 4.96], [10.05, 9.34, 4.49], [8.95, 4.34, 4.45], [9.82, 6.94, 8.99], [10.34, 5.03, 10.5], [6.65, 2.12, 4.49], [4.33, 6.51, 9.58], [3.42, 9.38, 3.24], [9.85, 2.59, 7.7], [8.69, 6.25, 8.34], [1.64, 2.15, 3.14], [2.38, 9.42, 8.3], [7.72, 1.04, 0.8], [2.89, 8.42, 9.18], [2.39, 0.31, 1.74], [2.41, 0.93, 3.01], [7.11, 0.33, 10.29], [3.45, 7.78, 5.13], [3.89, 7.27, 1.46], [3.12, 2.49, 6.42], [9.87, 8.36, 8.83], [1.06, 9.49, 6.34], [1.84, 0.1, 8.78], [0.57, 8.76, 5.22], [8.6, 5.36, 3.43], [7.6, 7.08, 7.93], [4.39, 6.34, 0.47], [2.17, 8.03, 10.43], [4.51, 5.71, 3.25], [4.11, 0.65, 9.81], [9.14, 5.76, 2.23], [3.71, 1.32, 6.82], [4.55, 5.44, 8.7], [5.78, 3.65, 2.72], [1.0, 2.05, 0.58]], "H": [[7.8, 1.63, 8.74], [4.5, 1.13, 0.2], [1.91, 5.6, 8.7], [1.23, 1.77, 6.05], [9.13, 7.46, 0.85], [6.88, 2.68, 10.16], [7.66, 7.22, 1.76], [2.59, 3.99, 8.88], [1.82, 6.08, 3.54], [6.37, 10.09, 0.03], [8.9, 10.15, 8.43], [9.73, 9.71, 1.87], [8.53, 1.69, 0.46], [1.14, 6.89, 1.26], [4.55, 10.15, 9.79], [0.24, 8.88, 9.16]], "Si": [[3.91, 0.02, 5.58], [6.52, 6.35, 6.62], [8.45, 6.16, 5.09], [9.13, 8.79, 2.88], [0.18, 6.98, 5.26], [7.78, 10.25, 4.1], [6.24, 0.46, 5.72], [0.2, 4.17, 3.9], [3.23, 6.08, 5.8], [1.12, 4.23, 6.87], [4.98, 1.42, 8.23], [8.07, 3.02, 5.47], [7.08, 4.15, 7.23], [4.95, 8.12, 7.3], [4.41, 3.74, 6.7]]}}, "density": {"method": "It's an input.", "g_per_cm3": 2.05}, "pressure": {"method": "The static pressure at that density, in r²SCAN+rVV10 by our DFT code.", "known_error": "It was within 1.5 GPa of VASP's in 19 films. It depends on the quench, and isn't a prediction of a deposited film's stress.", "gpa": -0.2}, "thermal_conductivity": {"method": "Calculated by the harmonic theory of Allen and Feldman, in r²SCAN+rVV10 without spin, by our plane-wave PAW DFT code. That relaxed the cell's atoms again at its volume, to 0.003 eV/Å, and found its force constants by perturbation theory, at 500 eV and the k-point (¼, ¼, ¼). They were interpolated to 4×4×4 wavevectors. The long-ranged forces of the Born charges are left out in this cell, where the filled and empty levels at that k-point, which may be a defect's, lie within 0.5 eV, and the levels there are smeared by 0.05 eV. A mode's diffusivity sums its couplings to the others by the heat flux, and we gave that sum's delta function a Gaussian's standard deviation of 2.2 meV, which is four spacings of the lower half of the modes. The modes have Bose–Einstein statistics, and the structure is frozen at every temperature. Anharmonicity, the long free paths of sound waves, any electrons' heat and a film's interfaces are left out.", "known_error": "It failed its check, and can read far too low. For 17 films of silicon nitride, silicon and carbon at room temperature, it gave a median 0.7 of the measured value, and 0.4 to 1.0 for eight in ten. It told them apart no better than one constant does. Hydrogenated silicon came out at a third of the measured value, and a bulk diamond-like carbon at under a tenth. Three carbon films read 0.8 to 1.5 at room temperature, and 0.4 to 0.9 at 100 K.", "cautions": ["Some of these results are doubtful; see the notes after them."], "at_300_k_w_per_m_k": 1.13, "along_x_y_and_z_at_300_k_w_per_m_k": [0.738, 1.37, 1.3], "by_temperature_w_per_m_k": {"100 K": 0.406, "150 K": 0.656, "200 K": 0.858, "250 K": 1.01, "300 K": 1.13, "400 K": 1.3, "500 K": 1.41, "600 K": 1.48}, "notes_on_the_results": {"cautions": ["In this cell, halving or doubling the Gaussian changes the value at 100 K by 11%."]}}, "notes_on_the_results": {"remarks": ["1 of the 6 melts ended with crystallites or stacked layers, and is left out."]}, "run_times": ["r²SCAN+rVV10 relaxation, perturbation theory and Allen–Feldman sums in our DFT code (114 atoms): 527 s on 16 vCPUs (AMD EPYC)."]}